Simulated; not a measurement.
{"material": "amorphous Al₀.₉In₀.₁O₁.₂₉N₀.₁₄ on GaN", "family": "amorphous insulators on GaN and silicon carbide", "design": {"channel": "GaN", "host": "Al", "guest": "In", "share": 0.1, "nitrogen": 0.1}, "what": "one periodic stack of amorphous Al₀.₉In₀.₁O₁.₂₉N₀.₁₄ and GaN(0001), with two interfaces", "formula": "Al49Ga120In5H18N128O78", "method": "Quenched from the melt with the learned potential PET-MAD, and partly relaxed in r²SCAN with the channel's inner planes held. The barriers use this stack's line-up, HSE06 edges for the channel, and dielectric-dependent PBE0 edges for the vibrating glass. The channel is two mirrored halves, whose backs are capped with hydrogen and face each other across a gap.", "check_against_measurements": {"summary": "Barriers for holes were compared with 18 photoemission values from three groups, mostly of simple oxides on GaN. A change of insulator within one group's values was 0.63 eV off, against 1.03 eV for predicting no change, but among the metal oxides alone it was hardly better than predicting no change. Barriers for electrons failed the same check (1.6 eV off, no better than no change), and oxynitrides, the interface's own dipole and the other properties are unchecked.", "properties": {"barrier for holes": {"bar": "missed, with an error in a change of 0.63 eV, where 0.5 was allowed and predicting no change gives 1.03", "least_change_taken_as_resolved": "0.65 eV"}}, "failed": {"barrier for electrons": "an error in a change of 1.63 eV, against a bar of 0.50 and 1.60 for predicting no change"}}, "known_limit": "Against 12 measured cases on GaN and SiC, ten of this method's conduction edges were within about 0.8 eV, as often high as low. MgO's was about 3 eV too low, and that of an oxide of Al and Ti 1.5 eV too high. So a change in the barrier for electrons between insulators was no better than predicting none.", "caveats": ["By our own rule, a cell is partly crystallised if its cations' strongest Bragg peak is over half a perfect crystal's. Glassy ones have 0.15 to 0.4 of it, and some lie between.", "The hybrid's gaps of these glasses can miss those of real films by about 2 eV either way. Silica's is 9.9 eV against a measured 8.9 (Afanas'ev and Stesmans, 2000), and MgO's barriers on GaN are 2.3 eV for holes and 0.1 for electrons, against a measured 1.2 and 2.8 (Supardan and colleagues, 2019)."], "against_photoemission": "This very pair wasn't compared. In the check's Al₂O₃ on GaN, the insulator's conduction edge over the channel's valence edge is 0.13 eV above the median of 3 series of measurements (whose values span 0.8 eV), and the barrier for holes is within 0.1 eV of the median of 2 series of measurements (whose values span 0.8 eV). Nitrogen moves the valence edge, and this design may miss by another amount.", "quench_ps": 13.8, "partly_crystallised": false, "strongest_bragg_peak_of_the_cations": 0.187, "barriers_ev": {"electrons": 1.128, "holes": 1.269}, "r2scan_gap_at_one_k_point_ev": 1.199, "largest_force_left_ev_angstrom": 0.068, "structure_from_learned_potential": {"lattice_angstrom": [[9.567, 5.524, 0.0], [-9.567, 5.524, 0.0], [0.0, 0.0, 45.754]], "sites_fractional": [["Ga", 0.0022, 0.5024, 0.6098], ["Ga", 0.1687, 0.8349, 0.6132], ["Ga", 0.0007, 0.9954, 0.6118], ["Ga", 0.1647, 0.3296, 0.6155], ["Ga", 0.3344, 0.6692, 0.612], ["Ga", 0.3364, 0.1687, 0.6136], ["Ga", 0.505, 0.4983, 0.6146], ["Ga", 0.666, 0.8321, 0.6131], ["Ga", 0.5065, 0.0022, 0.6126], ["Ga", 0.669, 0.3362, 0.6132], ["Ga", 0.8344, 0.6655, 0.6125], ["Ga", 0.8341, 0.1686, 0.6117], ["N", 0.1705, 0.6703, 0.5977], ["N", 0.3368, 0.0014, 0.5994], ["N", 0.1678, 0.165, 0.5999], ["N", 0.3346, 0.4985, 0.6014], ["N", 0.5033, 0.834, 0.5988], ["N", 0.5011, 0.3308, 0.5988], ["N", 0.6688, 0.6691, 0.5995], ["N", 0.8333, 0.9995, 0.5994], ["N", 0.669, 0.1691, 0.5986], ["N", 0.833, 0.5003, 0.5977], ["N", 0.0023, 0.8314, 0.5982], ["N", 0.002, 0.3331, 0.599], ["Ga", 0.1675, 0.668, 0.5557], ["Ga", 0.3335, 0.0002, 0.5568], ["Ga", 0.1673, 0.1667, 0.5569], ["Ga", 0.3336, 0.4993, 0.5575], ["Ga", 0.5006, 0.8337, 0.5562], ["Ga", 0.5002, 0.3327, 0.5565], ["Ga", 0.6669, 0.6669, 0.5567], ["Ga", 0.833, 0.9995, 0.5564], ["Ga", 0.6667, 0.1673, 0.5562], ["Ga", 0.8326, 0.4999, 0.5558], ["Ga", 0.0005, 0.8327, 0.5561], ["Ga", 0.0008, 0.333, 0.5563], ["N", 0.0, 0.5, 0.5425], ["N", 0.1667, 0.8333, 0.5425], ["N", 0.0, 0.0, 0.5425], ["N", 0.1667, 0.3333, 0.5425], ["N", 0.3333, 0.6667, 0.5425], ["N", 0.3333, 0.1667, 0.5425], ["N", 0.5, 0.5, 0.5425], ["N", 0.6667, 0.8333, 0.5425], ["N", 0.5, 0.0, 0.5425], ["N", 0.6667, 0.3333, 0.5425], ["N", 0.8333, 0.6667, 0.5425], ["N", 0.8333, 0.1667, 0.5425], ["Ga", 0.0, 0.5, 0.4997], ["Ga", 0.1667, 0.8333, 0.4997], ["Ga", 0.0, 0.0, 0.4997], ["Ga", 0.1667, 0.3333, 0.4997], ["Ga", 0.3333, 0.6667, 0.4997], ["Ga", 0.3333, 0.1667, 0.4997], ["Ga", 0.5, 0.5, 0.4997], ["Ga", 0.6667, 0.8333, 0.4997], ["Ga", 0.5, 0.0, 0.4997], ["Ga", 0.6667, 0.3333, 0.4997], ["Ga", 0.8333, 0.6667, 0.4997], ["Ga", 0.8333, 0.1667, 0.4997], ["N", 0.1667, 0.6667, 0.4857], ["N", 0.3333, 1.0, 0.4857], ["N", 0.1667, 0.1667, 0.4857], ["N", 0.3333, 0.5, 0.4857], ["N", 0.5, 0.8333, 0.4857], ["N", 0.5, 0.3333, 0.4857], ["N", 0.6667, 0.6667, 0.4857], ["N", 0.8333, 1.0, 0.4857], ["N", 0.6667, 0.1667, 0.4857], ["N", 0.8333, 0.5, 0.4857], ["N", 0.0, 0.8333, 0.4857], ["N", 1.0, 0.3333, 0.4857], ["Ga", 0.1667, 0.6667, 0.4429], ["Ga", 0.3333, 1.0, 0.4429], ["Ga", 0.1667, 0.1667, 0.4429], ["Ga", 0.3333, 0.5, 0.4429], ["Ga", 0.5, 0.8333, 0.4429], ["Ga", 0.5, 0.3333, 0.4429], ["Ga", 0.6667, 0.6667, 0.4429], ["Ga", 0.8333, 1.0, 0.4429], ["Ga", 0.6667, 0.1667, 0.4429], ["Ga", 0.8333, 0.5, 0.4429], ["Ga", 0.0, 0.8333, 0.4429], ["Ga", 1.0, 0.3333, 0.4429], ["N", 0.0, 0.5, 0.4289], ["N", 0.1667, 0.8333, 0.4289], ["N", 0.0, 0.0, 0.4289], ["N", 0.1667, 0.3333, 0.4289], ["N", 0.3333, 0.6667, 0.4289], ["N", 0.3333, 0.1667, 0.4289], ["N", 0.5, 0.5, 0.4289], ["N", 0.6667, 0.8333, 0.4289], ["N", 0.5, 0.0, 0.4289], ["N", 0.6667, 0.3333, 0.4289], ["N", 0.8333, 0.6667, 0.4289], ["N", 0.8333, 0.1667, 0.4289], ["Ga", 0.0, 0.5, 0.3862], ["Ga", 0.1667, 0.8333, 0.3862], ["Ga", 0.0, 0.0, 0.3862], ["Ga", 0.1667, 0.3333, 0.3862], ["Ga", 0.3333, 0.6667, 0.3862], ["Ga", 0.3333, 0.1667, 0.3862], ["Ga", 0.5, 0.5, 0.3862], ["Ga", 0.6667, 0.8333, 0.3862], ["Ga", 0.5, 0.0, 0.3862], ["Ga", 0.6667, 0.3333, 0.3862], ["Ga", 0.8333, 0.6667, 0.3862], ["Ga", 0.8333, 0.1667, 0.3862], ["N", 0.1667, 0.6667, 0.3722], ["N", 0.3333, 1.0, 0.3722], ["N", 0.1667, 0.1667, 0.3722], ["N", 0.3333, 0.5, 0.3722], ["N", 0.5, 0.8333, 0.3722], ["N", 0.5, 0.3333, 0.3722], ["N", 0.6667, 0.6667, 0.3722], ["N", 0.8333, 1.0, 0.3722], ["N", 0.6667, 0.1667, 0.3722], ["N", 0.8333, 0.5, 0.3722], ["N", 0.0, 0.8333, 0.3722], ["N", 1.0, 0.3333, 0.3722], ["H", 0.3333, 1.0, 0.3499], ["H", 0.1667, 0.1667, 0.3499], ["H", 0.3333, 0.5, 0.3499], ["H", 0.5, 0.8333, 0.3499], ["H", 0.6667, 0.6667, 0.3499], ["H", 0.6667, 0.1667, 0.3499], ["H", 0.8333, 0.5, 0.3499], ["H", 0.0, 0.8333, 0.3499], ["H", 1.0, 0.3333, 0.3499], ["Ga", 0.0037, 0.5077, 0.0001], ["Ga", 0.1655, 0.8309, 0.0013], ["Ga", 0.0013, 0.9999, 0.0013], ["Ga", 0.1719, 0.3351, 0.0003], ["Ga", 0.3313, 0.6607, 0.9983], ["Ga", 0.3306, 0.1595, 0.0021], ["Ga", 0.4992, 0.4893, 0.9988], ["Ga", 0.6686, 0.8368, 0.0008], ["Ga", 0.4998, 0.0001, 0.9976], ["Ga", 0.6672, 0.3301, 0.0012], ["Ga", 0.8322, 0.6731, 0.0009], ["Ga", 0.8337, 0.1706, 0.0012], ["N", 0.1705, 0.6673, 0.0144], ["N", 0.3341, 0.9946, 0.0145], ["N", 0.1667, 0.1661, 0.0144], ["N", 0.3384, 0.4995, 0.0141], ["N", 0.4977, 0.8311, 0.0122], ["N", 0.4995, 0.3267, 0.0151], ["N", 0.6623, 0.6645, 0.0131], ["N", 0.8369, 0.0042, 0.0148], ["N", 0.6646, 0.1637, 0.0148], ["N", 0.8331, 0.5034, 0.013], ["N", 0.9989, 0.8332, 0.0154], ["N", 0.0036, 0.3386, 0.0131], ["Ga", 0.1679, 0.6668, 0.0568], ["Ga", 0.3343, 0.9991, 0.0569], ["Ga", 0.1667, 0.1668, 0.0571], ["Ga", 0.3345, 0.5005, 0.0564], ["Ga", 0.499, 0.833, 0.0558], ["Ga", 0.5, 0.3329, 0.0572], ["Ga", 0.6655, 0.666, 0.0564], ["Ga", 0.834, 0.0007, 0.0571], ["Ga", 0.6656, 0.1655, 0.057], ["Ga", 0.8335, 0.5005, 0.0565], ["Ga", 1.0, 0.8334, 0.0575], ["Ga", 0.0009, 0.3343, 0.0564], ["N", 0.0, 0.5, 0.0708], ["N", 0.1667, 0.8333, 0.0708], ["N", 0.0, 0.0, 0.0708], ["N", 0.1667, 0.3333, 0.0708], ["N", 0.3333, 0.6667, 0.0708], ["N", 0.3333, 0.1667, 0.0708], ["N", 0.5, 0.5, 0.0708], ["N", 0.6667, 0.8333, 0.0708], ["N", 0.5, 0.0, 0.0708], ["N", 0.6667, 0.3333, 0.0708], ["N", 0.8333, 0.6667, 0.0708], ["N", 0.8333, 0.1667, 0.0708], ["Ga", 0.0, 0.5, 0.1135], ["Ga", 0.1667, 0.8333, 0.1135], ["Ga", 0.0, 0.0, 0.1135], ["Ga", 0.1667, 0.3333, 0.1135], ["Ga", 0.3333, 0.6667, 0.1135], ["Ga", 0.3333, 0.1667, 0.1135], ["Ga", 0.5, 0.5, 0.1135], ["Ga", 0.6667, 0.8333, 0.1135], ["Ga", 0.5, 0.0, 0.1135], ["Ga", 0.6667, 0.3333, 0.1135], ["Ga", 0.8333, 0.6667, 0.1135], ["Ga", 0.8333, 0.1667, 0.1135], ["N", 0.1667, 0.6667, 0.1275], ["N", 0.3333, 1.0, 0.1275], ["N", 0.1667, 0.1667, 0.1275], ["N", 0.3333, 0.5, 0.1275], ["N", 0.5, 0.8333, 0.1275], ["N", 0.5, 0.3333, 0.1275], ["N", 0.6667, 0.6667, 0.1275], ["N", 0.8333, 1.0, 0.1275], ["N", 0.6667, 0.1667, 0.1275], ["N", 0.8333, 0.5, 0.1275], ["N", 0.0, 0.8333, 0.1275], ["N", 1.0, 0.3333, 0.1275], ["Ga", 0.1667, 0.6667, 0.1703], ["Ga", 0.3333, 1.0, 0.1703], ["Ga", 0.1667, 0.1667, 0.1703], ["Ga", 0.3333, 0.5, 0.1703], ["Ga", 0.5, 0.8333, 0.1703], ["Ga", 0.5, 0.3333, 0.1703], ["Ga", 0.6667, 0.6667, 0.1703], ["Ga", 0.8333, 1.0, 0.1703], ["Ga", 0.6667, 0.1667, 0.1703], ["Ga", 0.8333, 0.5, 0.1703], ["Ga", 0.0, 0.8333, 0.1703], ["Ga", 1.0, 0.3333, 0.1703], ["N", 0.0, 0.5, 0.1843], ["N", 0.1667, 0.8333, 0.1843], ["N", 0.0, 0.0, 0.1843], ["N", 0.1667, 0.3333, 0.1843], ["N", 0.3333, 0.6667, 0.1843], ["N", 0.3333, 0.1667, 0.1843], ["N", 0.5, 0.5, 0.1843], ["N", 0.6667, 0.8333, 0.1843], ["N", 0.5, 0.0, 0.1843], ["N", 0.6667, 0.3333, 0.1843], ["N", 0.8333, 0.6667, 0.1843], ["N", 0.8333, 0.1667, 0.1843], ["Ga", 0.0, 0.5, 0.2271], ["Ga", 0.1667, 0.8333, 0.2271], ["Ga", 0.0, 0.0, 0.2271], ["Ga", 0.1667, 0.3333, 0.2271], ["Ga", 0.3333, 0.6667, 0.2271], ["Ga", 0.3333, 0.1667, 0.2271], ["Ga", 0.5, 0.5, 0.2271], ["Ga", 0.6667, 0.8333, 0.2271], ["Ga", 0.5, 0.0, 0.2271], ["Ga", 0.6667, 0.3333, 0.2271], ["Ga", 0.8333, 0.6667, 0.2271], ["Ga", 0.8333, 0.1667, 0.2271], ["N", 0.1667, 0.6667, 0.241], ["N", 0.3333, 1.0, 0.241], ["N", 0.1667, 0.1667, 0.241], ["N", 0.3333, 0.5, 0.241], ["N", 0.5, 0.8333, 0.241], ["N", 0.5, 0.3333, 0.241], ["N", 0.6667, 0.6667, 0.241], ["N", 0.8333, 1.0, 0.241], ["N", 0.6667, 0.1667, 0.241], ["N", 0.8333, 0.5, 0.241], ["N", 0.0, 0.8333, 0.241], ["N", 1.0, 0.3333, 0.241], ["H", 0.3333, 1.0, 0.2633], ["H", 0.1667, 0.1667, 0.2633], ["H", 0.3333, 0.5, 0.2633], ["H", 0.5, 0.8333, 0.2633], ["H", 0.6667, 0.6667, 0.2633], ["H", 0.6667, 0.1667, 0.2633], ["H", 0.8333, 0.5, 0.2633], ["H", 0.0, 0.8333, 0.2633], ["H", 1.0, 0.3333, 0.2633], ["Al", 0.1708, 0.2152, 0.7409], ["Al", 0.8546, 0.9667, 0.8824], ["O", 0.3314, 0.1294, 0.9617], ["O", 0.2279, 0.8148, 0.8569], ["Al", 0.5286, 0.9079, 0.8555], ["Al", 0.3516, 0.1931, 0.6924], ["O", 0.5074, 0.3604, 0.8028], ["O", 0.9391, 0.6558, 0.7492], ["O", 0.9131, 0.8985, 0.8528], ["Al", 0.6163, 0.2229, 0.8804], ["O", 0.5109, 0.6106, 0.9184], ["In", 0.3721, 0.035, 0.8345], ["O", 0.6866, 0.3238, 0.7532], ["O", 0.6728, 0.1784, 0.9149], ["O", 0.9851, 0.1526, 0.7505], ["O", 0.4631, 0.3545, 0.707], ["Al", 0.1072, 0.653, 0.8397], ["Al", 0.8289, 0.9898, 0.6658], ["Al", 0.0662, 0.6157, 0.727], ["O", 0.7063, 0.5789, 0.7077], ["O", 0.9183, 0.0755, 0.6979], ["O", 0.4797, 0.9687, 0.7555], ["O", 0.9917, 0.1509, 0.8684], ["Al", 0.9749, 0.6806, 0.9414], ["Al", 0.5815, 0.7656, 0.8998], ["O", 0.8632, 0.6607, 0.6521], ["Al", 0.1038, 0.1176, 0.8449], ["Al", 0.8031, 0.3294, 0.936], ["O", 0.0008, 0.6607, 0.6943], ["O", 0.6571, 0.321, 0.9604], ["O", 0.5767, 0.9067, 0.9154], ["O", 0.9466, 0.8575, 0.7046], ["O", 0.3, 0.6116, 0.9586], ["Al", 0.162, 0.6731, 0.6674], ["Al", 0.8712, 0.5147, 0.6699], ["In", 0.9749, 0.3387, 0.8751], ["In", 0.6641, 0.5618, 0.9293], ["O", 0.3054, 0.976, 0.9125], ["N", 0.4765, 0.9377, 0.8205], ["In", 0.0524, 0.216, 0.9299], ["N", 0.4841, 0.4407, 0.958], ["Al", 0.516, 0.0225, 0.7191], ["Al", 0.1696, 0.8156, 0.8931], ["Al", 0.9971, 0.8153, 0.6711], ["Al", 0.0839, 0.9725, 0.7895], ["O", 0.5036, 0.0319, 0.8773], ["O", 0.6571, 0.8465, 0.6568], ["O", 0.3932, 0.0591, 0.7016], ["O", 0.2076, 0.6895, 0.754], ["Al", 0.8435, 0.7091, 0.7265], ["O", 0.0124, 0.9942, 0.96], ["O", 0.0204, 0.5301, 0.6492], ["Al", 0.3973, 0.7709, 0.7464], ["Al", 0.4894, 0.0073, 0.9179], ["O", 0.4468, 0.596, 0.6865], ["O", 0.2306, 0.2933, 0.8297], ["Al", 0.6365, 0.4204, 0.8293], ["Al", 0.802, 0.9413, 0.8249], ["O", 0.1645, 0.3471, 0.7145], ["O", 0.9862, 0.4455, 0.747], ["O", 0.039, 0.8243, 0.9144], ["Al", 0.4839, 0.2776, 0.9475], ["O", 0.0304, 0.3371, 0.7982], ["O", 0.3341, 0.7087, 0.6518], ["O", 0.182, 0.6701, 0.9069], ["N", 0.7601, 0.032, 0.7961], ["O", 0.0119, 0.5491, 0.9597], ["Al", 0.8478, 0.878, 0.9411], ["Al", 0.9437, 0.9834, 0.7305], ["O", 0.2343, 0.0853, 0.8614], ["O", 0.5447, 0.2558, 0.8488], ["O", 0.3435, 0.1493, 0.6544], ["O", 0.1964, 0.3448, 0.9603], ["Al", 0.7465, 0.2261, 0.6744], ["N", 0.8259, 0.5207, 0.9183], ["O", 0.7055, 0.9379, 0.8598], ["Al", 0.3499, 0.9942, 0.6644], ["N", 0.3183, 0.3229, 0.7644], ["O", 0.5309, 0.7893, 0.7732], ["O", 0.8178, 0.1846, 0.9614], ["O", 0.9938, 0.8035, 0.8042], ["O", 0.8613, 0.3842, 0.6952], ["O", 0.7242, 0.3465, 0.652], ["O", 0.1339, 0.8277, 0.962], ["Al", 0.1777, 0.4172, 0.8221], ["O", 0.863, 0.0359, 0.9196], ["O", 0.2771, 0.5331, 0.7938], ["Al", 0.2832, 0.5197, 0.7062], ["Al", 0.4864, 0.7683, 0.6749], ["Al", 0.9374, 0.6388, 0.7871], ["Al", 0.3279, 0.2625, 0.801], ["Al", 0.2733, 0.6052, 0.883], ["O", 0.1434, 0.2995, 0.6543], ["O", 0.816, 0.1393, 0.6528], ["O", 0.7607, 0.7988, 0.9052], ["O", 0.805, 0.8264, 0.7487], ["O", 0.5262, 0.0084, 0.9574], ["O", 0.1871, 0.6035, 0.6998], ["N", 0.1484, 0.5111, 0.8526], ["Al", 0.9359, 0.1597, 0.7865], ["Al", 0.8254, 0.527, 0.8782], ["O", 0.2501, 0.4802, 0.9101], ["O", 0.0971, 0.0164, 0.7529], ["O", 0.9637, 0.6552, 0.8572], ["O", 0.1835, 0.1431, 0.7043], ["O", 0.7348, 0.7674, 0.8122], ["Al", 0.1171, 0.5191, 0.7762], ["Al", 0.6715, 0.7562, 0.7758], ["O", 0.7931, 0.355, 0.8682], ["O", 0.0622, 0.6015, 0.8028], ["O", 0.5085, 0.0102, 0.6531], ["O", 0.4467, 0.7339, 0.8728], ["Al", 0.1366, 0.5307, 0.9346], ["Al", 0.3899, 0.5151, 0.7685], ["Al", 0.7009, 0.024, 0.9425], ["O", 0.4693, 0.8469, 0.7077], ["O", 0.7888, 0.5481, 0.8089], ["Al", 0.3605, 0.4977, 0.9412], ["O", 0.9551, 0.9479, 0.6511], ["O", 0.7013, 0.5549, 0.8582], ["O", 0.5575, 0.4824, 0.6505], ["O", 0.7117, 0.882, 0.9617], ["Al", 0.8461, 0.7134, 0.8341], ["O", 0.8391, 0.7139, 0.9588], ["O", 0.1772, 0.126, 0.9174], ["Al", 0.1649, 0.9845, 0.9421], ["Al", 0.0893, 0.2177, 0.687], ["Al", 0.5544, 0.5142, 0.6869], ["O", 0.2547, 0.0789, 0.8037], ["Al", 0.3095, 0.1344, 0.8958], ["O", 0.6878, 0.1491, 0.7099], ["Al", 0.8122, 0.3261, 0.7312], ["In", 0.5449, 0.3838, 0.7529], ["N", 0.1747, 0.8452, 0.6559], ["O", 0.0058, 0.0632, 0.8097], ["Al", 0.574, 0.9606, 0.7877], ["N", 0.9789, 0.3611, 0.9204], ["O", 0.3627, 0.5946, 0.7389], ["O", 0.5719, 0.5777, 0.7668], ["O", 0.4826, 0.2526, 0.9078]]}, "structure_after_r2scan": {"lattice_angstrom": [[9.567, 5.524, 0.0], [-9.567, 5.524, 0.0], [0.0, 0.0, 45.754]], "sites_fractional": [["Ga", 0.0001, 0.5019, 0.6102], ["Ga", 0.1666, 0.8347, 0.6134], ["Ga", 0.9987, 0.9953, 0.612], ["Ga", 0.1628, 0.3287, 0.6153], ["Ga", 0.3316, 0.6681, 0.6123], ["Ga", 0.335, 0.1685, 0.6137], ["Ga", 0.503, 0.4974, 0.6147], ["Ga", 0.6638, 0.8315, 0.6134], ["Ga", 0.5031, 0.0003, 0.6127], ["Ga", 0.6677, 0.3354, 0.6135], ["Ga", 0.8328, 0.6653, 0.6126], ["Ga", 0.8322, 0.1683, 0.6121], ["N", 0.1682, 0.6698, 0.5979], ["N", 0.3348, 0.0011, 0.5993], ["N", 0.1663, 0.1641, 0.5998], ["N", 0.3327, 0.4981, 0.6014], ["N", 0.5011, 0.8327, 0.5989], ["N", 0.5002, 0.3306, 0.599], ["N", 0.6672, 0.6688, 0.5997], ["N", 0.8312, 0.9993, 0.5996], ["N", 0.6666, 0.1678, 0.5988], ["N", 0.8314, 0.4998, 0.5979], ["N", 0.0004, 0.8314, 0.5983], ["N", 0.9999, 0.3329, 0.5991], ["Ga", 0.1673, 0.668, 0.5559], ["Ga", 0.3334, 0.0003, 0.5568], ["Ga", 0.1672, 0.1666, 0.5569], ["Ga", 0.3334, 0.4993, 0.5576], ["Ga", 0.5004, 0.8335, 0.5564], ["Ga", 0.5002, 0.3327, 0.5567], ["Ga", 0.6668, 0.667, 0.5569], ["Ga", 0.8327, 0.9996, 0.5566], ["Ga", 0.6664, 0.1672, 0.5565], ["Ga", 0.8325, 0.4999, 0.556], ["Ga", 0.0003, 0.8327, 0.5562], ["Ga", 0.0005, 0.3331, 0.5565], ["N", 0.0, 0.5, 0.5425], ["N", 0.1667, 0.8333, 0.5425], ["N", 0.0, 0.0, 0.5425], ["N", 0.1667, 0.3333, 0.5425], ["N", 0.3333, 0.6667, 0.5425], ["N", 0.3333, 0.1667, 0.5425], ["N", 0.5, 0.5, 0.5425], ["N", 0.6667, 0.8333, 0.5425], ["N", 0.5, 0.0, 0.5425], ["N", 0.6667, 0.3333, 0.5425], ["N", 0.8333, 0.6667, 0.5425], ["N", 0.8333, 0.1667, 0.5425], ["Ga", 0.0, 0.5, 0.4997], ["Ga", 0.1667, 0.8333, 0.4997], ["Ga", 0.0, 0.0, 0.4997], ["Ga", 0.1667, 0.3333, 0.4997], ["Ga", 0.3333, 0.6667, 0.4997], ["Ga", 0.3333, 0.1667, 0.4997], ["Ga", 0.5, 0.5, 0.4997], ["Ga", 0.6667, 0.8333, 0.4997], ["Ga", 0.5, 0.0, 0.4997], ["Ga", 0.6667, 0.3333, 0.4997], ["Ga", 0.8333, 0.6667, 0.4997], ["Ga", 0.8333, 0.1667, 0.4997], ["N", 0.1667, 0.6667, 0.4857], ["N", 0.3333, 1.0, 0.4857], ["N", 0.1667, 0.1667, 0.4857], ["N", 0.3333, 0.5, 0.4857], ["N", 0.5, 0.8333, 0.4857], ["N", 0.5, 0.3333, 0.4857], ["N", 0.6667, 0.6667, 0.4857], ["N", 0.8333, 1.0, 0.4857], ["N", 0.6667, 0.1667, 0.4857], ["N", 0.8333, 0.5, 0.4857], ["N", 0.0, 0.8333, 0.4857], ["N", 1.0, 0.3333, 0.4857], ["Ga", 0.1667, 0.6667, 0.4429], ["Ga", 0.3333, 1.0, 0.4429], ["Ga", 0.1667, 0.1667, 0.4429], ["Ga", 0.3333, 0.5, 0.4429], ["Ga", 0.5, 0.8333, 0.4429], ["Ga", 0.5, 0.3333, 0.4429], ["Ga", 0.6667, 0.6667, 0.4429], ["Ga", 0.8333, 1.0, 0.4429], ["Ga", 0.6667, 0.1667, 0.4429], ["Ga", 0.8333, 0.5, 0.4429], ["Ga", 0.0, 0.8333, 0.4429], ["Ga", 1.0, 0.3333, 0.4429], ["N", 0.0, 0.5, 0.4289], ["N", 0.1667, 0.8333, 0.4289], ["N", 0.0, 0.0, 0.4289], ["N", 0.1667, 0.3333, 0.4289], ["N", 0.3333, 0.6667, 0.4289], ["N", 0.3333, 0.1667, 0.4289], ["N", 0.5, 0.5, 0.4289], ["N", 0.6667, 0.8333, 0.4289], ["N", 0.5, 0.0, 0.4289], ["N", 0.6667, 0.3333, 0.4289], ["N", 0.8333, 0.6667, 0.4289], ["N", 0.8333, 0.1667, 0.4289], ["Ga", 0.0, 0.5, 0.3862], ["Ga", 0.1667, 0.8333, 0.3862], ["Ga", 0.0, 0.0, 0.3862], ["Ga", 0.1667, 0.3333, 0.3862], ["Ga", 0.3333, 0.6667, 0.3862], ["Ga", 0.3333, 0.1667, 0.3862], ["Ga", 0.5, 0.5, 0.3862], ["Ga", 0.6667, 0.8333, 0.3862], ["Ga", 0.5, 0.0, 0.3862], ["Ga", 0.6667, 0.3333, 0.3862], ["Ga", 0.8333, 0.6667, 0.3862], ["Ga", 0.8333, 0.1667, 0.3862], ["N", 0.1667, 0.6667, 0.3722], ["N", 0.3333, 1.0, 0.3722], ["N", 0.1667, 0.1667, 0.3722], ["N", 0.3333, 0.5, 0.3722], ["N", 0.5, 0.8333, 0.3722], ["N", 0.5, 0.3333, 0.3722], ["N", 0.6667, 0.6667, 0.3722], ["N", 0.8333, 1.0, 0.3722], ["N", 0.6667, 0.1667, 0.3722], ["N", 0.8333, 0.5, 0.3722], ["N", 0.0, 0.8333, 0.3722], ["N", 1.0, 0.3333, 0.3722], ["H", 0.3333, 1.0, 0.3499], ["H", 0.1667, 0.1667, 0.3499], ["H", 0.3333, 0.5, 0.3499], ["H", 0.5, 0.8333, 0.3499], ["H", 0.6667, 0.6667, 0.3499], ["H", 0.6667, 0.1667, 0.3499], ["H", 0.8333, 0.5, 0.3499], ["H", 0.0, 0.8333, 0.3499], ["H", 1.0, 0.3333, 0.3499], ["Ga", 0.003, 0.5086, 0.9999], ["Ga", 0.165, 0.8321, 0.0012], ["Ga", 0.0008, 0.0007, 0.0012], ["Ga", 0.1713, 0.3358, 0.0], ["Ga", 0.3304, 0.6618, 0.9983], ["Ga", 0.3304, 0.1606, 0.0021], ["Ga", 0.4985, 0.4909, 0.9987], ["Ga", 0.6682, 0.838, 0.0009], ["Ga", 0.4997, 0.0014, 0.9976], ["Ga", 0.6666, 0.331, 0.0012], ["Ga", 0.832, 0.6743, 0.0007], ["Ga", 0.8333, 0.1715, 0.0011], ["N", 0.1699, 0.6685, 0.0144], ["N", 0.3339, 0.9956, 0.0145], ["N", 0.1665, 0.1671, 0.0144], ["N", 0.3375, 0.5005, 0.0141], ["N", 0.4973, 0.8322, 0.0123], ["N", 0.4991, 0.3279, 0.015], ["N", 0.6622, 0.6659, 0.0132], ["N", 0.8367, 0.0052, 0.0148], ["N", 0.6643, 0.1649, 0.0149], ["N", 0.8328, 0.5044, 0.013], ["N", 0.9984, 0.8342, 0.0154], ["N", 0.0033, 0.3398, 0.013], ["Ga", 0.1678, 0.667, 0.0567], ["Ga", 0.3342, 0.9991, 0.0568], ["Ga", 0.1666, 0.1669, 0.057], ["Ga", 0.3344, 0.5005, 0.0564], ["Ga", 0.4988, 0.8332, 0.0557], ["Ga", 0.5, 0.333, 0.0571], ["Ga", 0.6655, 0.6661, 0.0564], ["Ga", 0.8341, 0.001, 0.0571], ["Ga", 0.6655, 0.1657, 0.0569], ["Ga", 0.8334, 0.5007, 0.0565], ["Ga", 0.9999, 0.8335, 0.0574], ["Ga", 0.0008, 0.3344, 0.0563], ["N", 0.0, 0.5, 0.0708], ["N", 0.1667, 0.8333, 0.0708], ["N", 0.0, 0.0, 0.0708], ["N", 0.1667, 0.3333, 0.0708], ["N", 0.3333, 0.6667, 0.0708], ["N", 0.3333, 0.1667, 0.0708], ["N", 0.5, 0.5, 0.0708], ["N", 0.6667, 0.8333, 0.0708], ["N", 0.5, 0.0, 0.0708], ["N", 0.6667, 0.3333, 0.0708], ["N", 0.8333, 0.6667, 0.0708], ["N", 0.8333, 0.1667, 0.0708], ["Ga", 0.0, 0.5, 0.1135], ["Ga", 0.1667, 0.8333, 0.1135], ["Ga", 0.0, 0.0, 0.1135], ["Ga", 0.1667, 0.3333, 0.1135], ["Ga", 0.3333, 0.6667, 0.1135], ["Ga", 0.3333, 0.1667, 0.1135], ["Ga", 0.5, 0.5, 0.1135], ["Ga", 0.6667, 0.8333, 0.1135], ["Ga", 0.5, 0.0, 0.1135], ["Ga", 0.6667, 0.3333, 0.1135], ["Ga", 0.8333, 0.6667, 0.1135], ["Ga", 0.8333, 0.1667, 0.1135], ["N", 0.1667, 0.6667, 0.1275], ["N", 0.3333, 1.0, 0.1275], ["N", 0.1667, 0.1667, 0.1275], ["N", 0.3333, 0.5, 0.1275], ["N", 0.5, 0.8333, 0.1275], ["N", 0.5, 0.3333, 0.1275], ["N", 0.6667, 0.6667, 0.1275], ["N", 0.8333, 1.0, 0.1275], ["N", 0.6667, 0.1667, 0.1275], ["N", 0.8333, 0.5, 0.1275], ["N", 0.0, 0.8333, 0.1275], ["N", 1.0, 0.3333, 0.1275], ["Ga", 0.1667, 0.6667, 0.1703], ["Ga", 0.3333, 1.0, 0.1703], ["Ga", 0.1667, 0.1667, 0.1703], ["Ga", 0.3333, 0.5, 0.1703], ["Ga", 0.5, 0.8333, 0.1703], ["Ga", 0.5, 0.3333, 0.1703], ["Ga", 0.6667, 0.6667, 0.1703], ["Ga", 0.8333, 1.0, 0.1703], ["Ga", 0.6667, 0.1667, 0.1703], ["Ga", 0.8333, 0.5, 0.1703], ["Ga", 0.0, 0.8333, 0.1703], ["Ga", 1.0, 0.3333, 0.1703], ["N", 0.0, 0.5, 0.1843], ["N", 0.1667, 0.8333, 0.1843], ["N", 0.0, 0.0, 0.1843], ["N", 0.1667, 0.3333, 0.1843], ["N", 0.3333, 0.6667, 0.1843], ["N", 0.3333, 0.1667, 0.1843], ["N", 0.5, 0.5, 0.1843], ["N", 0.6667, 0.8333, 0.1843], ["N", 0.5, 0.0, 0.1843], ["N", 0.6667, 0.3333, 0.1843], ["N", 0.8333, 0.6667, 0.1843], ["N", 0.8333, 0.1667, 0.1843], ["Ga", 0.0, 0.5, 0.2271], ["Ga", 0.1667, 0.8333, 0.2271], ["Ga", 0.0, 0.0, 0.2271], ["Ga", 0.1667, 0.3333, 0.2271], ["Ga", 0.3333, 0.6667, 0.2271], ["Ga", 0.3333, 0.1667, 0.2271], ["Ga", 0.5, 0.5, 0.2271], ["Ga", 0.6667, 0.8333, 0.2271], ["Ga", 0.5, 0.0, 0.2271], ["Ga", 0.6667, 0.3333, 0.2271], ["Ga", 0.8333, 0.6667, 0.2271], ["Ga", 0.8333, 0.1667, 0.2271], ["N", 0.1667, 0.6667, 0.241], ["N", 0.3333, 1.0, 0.241], ["N", 0.1667, 0.1667, 0.241], ["N", 0.3333, 0.5, 0.241], ["N", 0.5, 0.8333, 0.241], ["N", 0.5, 0.3333, 0.241], ["N", 0.6667, 0.6667, 0.241], ["N", 0.8333, 1.0, 0.241], ["N", 0.6667, 0.1667, 0.241], ["N", 0.8333, 0.5, 0.241], ["N", 0.0, 0.8333, 0.241], ["N", 1.0, 0.3333, 0.241], ["H", 0.3333, 1.0, 0.2633], ["H", 0.1667, 0.1667, 0.2633], ["H", 0.3333, 0.5, 0.2633], ["H", 0.5, 0.8333, 0.2633], ["H", 0.6667, 0.6667, 0.2633], ["H", 0.6667, 0.1667, 0.2633], ["H", 0.8333, 0.5, 0.2633], ["H", 0.0, 0.8333, 0.2633], ["H", 1.0, 0.3333, 0.2633], ["Al", 0.1662, 0.2173, 0.7411], ["Al", 0.851, 0.9684, 0.8824], ["O", 0.3304, 0.1322, 0.9618], ["O", 0.2227, 0.8173, 0.8572], ["Al", 0.5245, 0.9096, 0.8554], ["Al", 0.35, 0.1959, 0.6925], ["O", 0.501, 0.3623, 0.8035], ["O", 0.933, 0.6579, 0.7493], ["O", 0.9113, 0.9028, 0.8529], ["Al", 0.6136, 0.2245, 0.8803], ["O", 0.5072, 0.6113, 0.9179], ["In", 0.368, 0.0366, 0.8341], ["O", 0.6808, 0.3251, 0.7536], ["O", 0.6709, 0.1811, 0.9148], ["O", 0.9801, 0.1546, 0.7505], ["O", 0.4603, 0.3569, 0.7075], ["Al", 0.1023, 0.6558, 0.8398], ["Al", 0.826, 0.9903, 0.6661], ["Al", 0.0624, 0.6194, 0.7276], ["O", 0.7046, 0.5818, 0.7069], ["O", 0.9155, 0.0772, 0.698], ["O", 0.4761, 0.9715, 0.7558], ["O", 0.9872, 0.1529, 0.8689], ["Al", 0.9728, 0.6829, 0.9411], ["Al", 0.5784, 0.7674, 0.8995], ["O", 0.86, 0.6619, 0.6522], ["Al", 0.0978, 0.1169, 0.8452], ["Al", 0.8009, 0.333, 0.9356], ["O", 0.999, 0.6643, 0.6945], ["O", 0.6554, 0.323, 0.9605], ["O", 0.575, 0.9083, 0.9157], ["O", 0.9416, 0.859, 0.7048], ["O", 0.298, 0.6131, 0.9588], ["Al", 0.1571, 0.6735, 0.668], ["Al", 0.8671, 0.5174, 0.6705], ["In", 0.9707, 0.3421, 0.8752], ["In", 0.6624, 0.5654, 0.9289], ["O", 0.3041, 0.9796, 0.9128], ["N", 0.4703, 0.9373, 0.8207], ["In", 0.0506, 0.2194, 0.9292], ["N", 0.4828, 0.4442, 0.958], ["Al", 0.5138, 0.0254, 0.7195], ["Al", 0.1695, 0.8195, 0.8934], ["Al", 0.9929, 0.8163, 0.6715], ["Al", 0.0792, 0.9745, 0.7895], ["O", 0.5015, 0.034, 0.8775], ["O", 0.6537, 0.8474, 0.657], ["O", 0.3911, 0.0615, 0.7017], ["O", 0.2035, 0.6943, 0.7544], ["Al", 0.8376, 0.7111, 0.7267], ["O", 0.0112, 0.9959, 0.96], ["O", 0.0158, 0.531, 0.6496], ["Al", 0.3931, 0.774, 0.747], ["Al", 0.4885, 0.0099, 0.9181], ["O", 0.4436, 0.5998, 0.6872], ["O", 0.2243, 0.2942, 0.8301], ["Al", 0.6306, 0.4229, 0.8297], ["Al", 0.7989, 0.9459, 0.8249], ["O", 0.1616, 0.3495, 0.7143], ["O", 0.9823, 0.4491, 0.7476], ["O", 0.0382, 0.8276, 0.9145], ["Al", 0.4824, 0.281, 0.9475], ["O", 0.0274, 0.3406, 0.7983], ["O", 0.3279, 0.7055, 0.6521], ["O", 0.1802, 0.6728, 0.9072], ["N", 0.7559, 0.0386, 0.7968], ["O", 0.0103, 0.5523, 0.9598], ["Al", 0.8463, 0.8803, 0.9411], ["Al", 0.9386, 0.9853, 0.7308], ["O", 0.2307, 0.0873, 0.8615], ["O", 0.5403, 0.2578, 0.8491], ["O", 0.3426, 0.1499, 0.6545], ["O", 0.1947, 0.346, 0.9601], ["Al", 0.7501, 0.2316, 0.6753], ["N", 0.8239, 0.5234, 0.9182], ["O", 0.701, 0.9377, 0.8601], ["Al", 0.3458, 0.9938, 0.6648], ["N", 0.3122, 0.3256, 0.7649], ["O", 0.5278, 0.7923, 0.7734], ["O", 0.8166, 0.1855, 0.9614], ["O", 0.9876, 0.8056, 0.8042], ["O", 0.8586, 0.3893, 0.6962], ["O", 0.7229, 0.347, 0.6523], ["O", 0.1329, 0.8307, 0.962], ["Al", 0.1732, 0.4191, 0.8224], ["O", 0.8606, 0.0371, 0.9197], ["O", 0.2735, 0.5376, 0.7945], ["Al", 0.28, 0.523, 0.7068], ["Al", 0.4819, 0.772, 0.675], ["Al", 0.931, 0.6403, 0.7874], ["Al", 0.3219, 0.2644, 0.8015], ["Al", 0.2697, 0.607, 0.883], ["O", 0.1363, 0.2951, 0.6538], ["O", 0.8127, 0.1402, 0.6531], ["O", 0.7579, 0.7998, 0.9054], ["O", 0.7984, 0.8279, 0.7487], ["O", 0.5261, 0.0104, 0.9575], ["O", 0.1837, 0.6065, 0.7005], ["N", 0.1441, 0.5142, 0.8528], ["Al", 0.9311, 0.1634, 0.7866], ["Al", 0.8211, 0.5293, 0.8781], ["O", 0.2464, 0.4816, 0.9102], ["O", 0.0924, 0.0185, 0.753], ["O", 0.9579, 0.657, 0.8569], ["O", 0.1816, 0.1456, 0.7043], ["O", 0.7302, 0.7712, 0.8125], ["Al", 0.1134, 0.523, 0.7767], ["Al", 0.6662, 0.7567, 0.776], ["O", 0.7891, 0.3574, 0.8682], ["O", 0.0561, 0.6039, 0.8031], ["O", 0.4989, 0.0001, 0.6531], ["O", 0.4425, 0.7362, 0.8731], ["Al", 0.134, 0.5326, 0.9346], ["Al", 0.3852, 0.5184, 0.7692], ["Al", 0.6997, 0.0253, 0.9425], ["O", 0.4655, 0.8496, 0.7081], ["O", 0.7819, 0.5507, 0.809], ["Al", 0.3578, 0.4992, 0.9411], ["O", 0.9514, 0.9479, 0.6512], ["O", 0.696, 0.5575, 0.8585], ["O", 0.5483, 0.4802, 0.651], ["O", 0.7101, 0.8832, 0.9618], ["Al", 0.8411, 0.7164, 0.834], ["O", 0.8374, 0.7155, 0.9589], ["O", 0.1763, 0.1293, 0.9174], ["Al", 0.1639, 0.9873, 0.942], ["Al", 0.0869, 0.2193, 0.687], ["Al", 0.5498, 0.5163, 0.6872], ["O", 0.2497, 0.0808, 0.8039], ["Al", 0.3082, 0.1378, 0.8956], ["O", 0.6861, 0.1523, 0.7103], ["Al", 0.8087, 0.3298, 0.7321], ["In", 0.5376, 0.3835, 0.7539], ["N", 0.1703, 0.8458, 0.6561], ["O", 0.001, 0.0653, 0.8096], ["Al", 0.57, 0.9633, 0.7882], ["N", 0.9765, 0.3641, 0.9205], ["O", 0.3568, 0.5968, 0.7397], ["O", 0.5667, 0.5787, 0.7671], ["O", 0.4806, 0.2557, 0.9081]]}, "definitions": "The barrier for holes is the channel's valence edge less the insulator's, and that for electrons is the insulator's conduction edge less the channel's. By our own rule, the glass's valence edge passes over one filled level for every 20 anions, which in oxides usually puts it 0.2 to 0.7 eV under the highest, and with nitrogen can put it further. Its conduction edge passes over up to as many empty levels that are spread over fewer than ten atoms.", "run_times": ["r²SCAN and HSE06 on the channel's crystal (4 atoms): 11 s on 16 vCPUs (Intel Xeon).", "melt, quench and vibrations of the glass with PET-MAD, 6 runs (124 atoms): 2,678 to 4,357 s each on 4 vCPUs (AMD EPYC).", "r²SCAN relaxation of the glass in the DFT code, 6 runs (124 atoms): 111 to 224 s each on 16 vCPUs (AMD EPYC, Intel Xeon).", "levels of the glass in the DFT code, once with HSE06 and twice with dielectric-dependent PBE0, 6 runs (124 atoms): 157 to 560 s each on 16 vCPUs (AMD EPYC, Intel Xeon).", "melt and quench of the insulator on the channel with PET-MAD, 10 runs (308 atoms): 1,032 to 2,370 s each on 16 vCPUs (AMD EPYC, Intel Xeon).", "r²SCAN relaxation of the stack in the DFT code, 10 runs (398 atoms): 231 to 780 s each on 16 vCPUs (AMD EPYC, Intel Xeon)."]}